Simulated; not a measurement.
{"formula": "SrPtAl4", "space_group": "Cmcm", "property": "Bader charges", "method": {"name": "r²SCAN, with Bader's analysis of the density", "program": "our DFT code", "known_error": "In our tests on over 100 crystals, our DFT code's and VASP's mean charges of an element differed by 0.01 e in the median, and by about 0.3 e at most, in perchlorates, where our DFT code's match a calculation with all the electrons."}, "notes": ["Sites are numbered by element in the order of the structure's list, and are given only where an element's atoms differ by 0.05 e or more.", "A Bader charge is not an oxidation state: in a salt it's usually smaller, and in an alloy it also counts how the atoms share the space.", "Our own script averages the atoms' charges, and gives any maximum of the density on a bond between two like atoms of a non-metal or metalloid to those atoms.", "Electrons between the atoms, as in an electride, count as an atom's unless the density has a maximum there.", "The values leave out spin–orbit coupling."], "values": {"mean_charges_e": {"Sr": 1.25, "Pt": -4.18, "Al": 0.73}, "charges_of_unlike_sites_e": {"Al1": -0.44, "Al2": 0.49, "Al3": 1.44}, "mean_basin_volumes_Å3": {"Sr": 17.9, "Pt": 37.4, "Al": 15.9}}, "structure": {"cell": {"a": 4.274, "b": 16.289, "c": 6.833}, "sites": [["Sr", "4c", 0, 0.3809, 0.25], ["Pt", "4c", 0, 0.7221, 0.25], ["Al", "4a", 0, 0, 0], ["Al", "4c", 0, 0.5725, 0.25], ["Al", "8f", 0, 0.1893, 0.0541]], "relaxed_in": "r²SCAN", "starting_structure": "a calculated one from the Alexandria database"}, "ground_state": {"method": "r²SCAN", "program": "our DFT code", "energy_above_hull_meV_per_atom": 84, "magnetic_order": "none"}, "run_times": {"this_property": ["Our DFT code, r²SCAN single point with Bader charges (12 atoms, 360 k-points): 26 s on 4 vCPUs (AMD EPYC)."]}}